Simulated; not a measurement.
{"film": "amorphous InGaZnO₄ (cooled at 3 K/ps)", "defect": "one added H", "method": "Plane-wave PAW DFT in VASP 6.6.1, with the potentials In_d, Ga_d_GW, Zn, O and H, at 450 eV, in a periodic amorphous cell of about 72 metal atoms, made self-consistent at the one k-point (¼, ¼, ¼). Each run begins with a rough one in PBEsol, which in a charged cell gives a BRMIX warning, as it starts from neutral atoms. Every run is a single point at a structure that r²SCAN relaxed in our DFT code, in a cell that a learned potential had quenched. A defect's structure is a minimum from a search about one site. It needn't be the lowest there, nor its charge the stable one. The cell has one defect for about 100 O, and a uniform background cancels any charge. Its O are matched to the perfect film's by the least movement, which also names any vacant site, and a distance from the defect is from the nearest of that site and its H. r²SCAN and LAK are meta-GGAs, and HSE06 is a screened hybrid. A shift is a core electron's binding energy, as XPS sees it, less its element's mean in the perfect cell. An initial-state shift has no hole, and is that of the depth of r²SCAN's 1s level, for the metals too. A shift with the hole comes from the cost in total energy of taking an electron from one atom's O 1s, In 3d, Ga 2p or Zn 2p shell and out of the cell, while the valence electrons relax, without spin, and the atoms and the other core electrons are held. That cost less the 1s level's depth is set against its mean over eight O, or two atoms of that metal, drawn at random from the perfect cell, and the difference is added to the initial-state shift. A defect's cell is aligned with the perfect one on the levels of the half of the atoms that lie furthest from the defect. The atoms described are any hydroxyl's O, the nearest metal to any H on metal and, where electrons are trapped, the nearby metal or pair of metals whose spheres gain most s electrons in r²SCAN. Beside an H, those must also match the metals that hold the electrons in our DFT code. If that leaves no O or no metal, the most changed one is added, which is that within 4 Å whose 1s level the defect moves most, up or down. In, Ga and Zn count as bonded to O within 2.65, 2.35 and 2.5 Å, and to H within 2.45, 2.2 and 2.25, and H to O within 1.3.", "film's_making": "The film is modelled by 8 cubic, periodic and stoichiometric cells of 168 atoms, with no surface and no hydrogen of their own. A learned potential cooled each from a melt, at 3 K/ps from 1,900 to 700 K, at no pressure. r²SCAN relaxed the cells to zero pressure, though a cube keeps a shear stress of about 1 GPa, and aged them: it put a vacancy (neutral, and +2) or a proton at each O, or a hydride beside each metal atom, relaxed, undid that and relaxed again, and kept any form that was over 0.04 eV lower with no O–O or metal–metal bond. A wider search can still find lower ones. A sputtered or ALD film isn't made so, and its structure may differ.", "known_errors": "An initial-state shift can have the wrong sign beside a defect: in our first 450 or so defects, r²SCAN's hole added 0.4 to 1.0 eV at a hydroxyl, and took 0.3 to 1.0 eV from a metal with trapped electrons, 0.2 ± 0.1 from a hydride's metal and 0.1 ± 0.2 from an O beside a vacancy. Beside a charged defect that was alone, with no free carriers, the shifts would be roughly 0.2 eV higher for each positive charge and lower for each negative one, which can be 100% of them, and that isn't added. The few drawn atoms leave the zero of the shifts with a hole unsure by about 0.04 eV, or 8% of a shift of 0.5 eV. In five defects' cells, a cutoff of 600 eV or four k-points moved r²SCAN's shifts by at most 0.01 eV, or 2% of their mean size. Between gases, such shifts were within about 5% of those of PySCF with all electrons, though each metal had only two or three gases. No larger cell was tried, and no second code has repeated a film.", "lab_check": "Against hydroxyls' measured O 1s shifts in eight crystalline hydroxides and oxyhydroxides, r²SCAN's were 14% (0.16 eV) off on average, mostly too small, which passes our bar of 25%. LAK's and HSE06's were 12% off. In amorphous InGaZnO₄, ZnGa₂O₄ and ZnAl₂O₄, seven separations of O 1s from a metal's line, less the same in that metal's own oxide, were 92% (0.23 eV) off in r²SCAN, which misses that bar, though the sources themselves scatter by 0.1 to 0.3 eV. The shifts of metal–metal bonds in GaSe and InSe had the right sign and were 33% too small, but are too few for a test. No shift at a vacancy or a hydride was checked.", "series": "XPS shifts: added H atoms in amorphous InGaZnO₄ (cooled at 3 K/ps)", "cell": {"name": "cell 1, site 140", "atoms_with_no_defect": "In24 Ga24 Zn24 O96", "side_Å": 12.86, "film's_density_g/cm³": 5.88}, "charge": "+1", "hydrogen_is": "a hydroxyl", "atoms_within_4_Å_of_the_defect_or_described_below,_by_their_numbers_in_this_cell,_xyz_in_Å": "H 168: 0.00 0.00 0.00; O 152: 0.47 -0.85 0.01; O 164: -0.72 1.74 1.09; O 96: 0.00 1.16 -2.13; Zn 57: 1.46 -0.93 1.71; In 19: 1.31 -1.47 -1.83; Zn 53: -1.84 0.33 -2.22; O 140: 2.31 0.80 1.56; Ga 31: 1.75 1.64 -1.77; Zn 60: 1.14 2.37 1.47; Ga 29: -0.84 0.91 2.81; O 161: -2.33 -0.43 2.10; O 105: -1.02 -1.41 -2.77; O 155: 0.14 -0.66 3.25; O 149: -3.35 0.00 -0.95; O 131: -2.08 -2.79 0.10; Ga 34: -1.43 -2.83 -1.60; Ga 33: -1.99 2.91 0.46; Zn 51: -1.26 -1.95 2.74; O 72: 2.73 0.15 -2.33; O 84: 2.51 2.57 -0.42; O 165: 0.35 -3.31 -1.64; In 21: -3.59 -1.42 0.63; O 98: 3.14 -2.23 -0.95", "about_this_form": ["The film doesn't go back once this defect is undone, so its changes include a lasting rearrangement."], "atoms": [{"line": "O 1s of atom 152", "is": "a hydroxyl's O", "neighbours_(and_how_many_O_each_metal_has)": "Zn at 1.97 Å (4 O), In at 2.12 Å (6 O); H at 0.971 Å", "from_the_defect_Å": 0.97, "in_the_perfect_film": "Ga at 1.86 Å (4 O), Zn at 1.94 Å (4 O), In at 2.09 Å (5 O)", "moved_from_there_Å": 0.67, "initial-state_shift_in_r²SCAN_eV": 0.42, "of_which_the_change_from_the_perfect_film_eV": 0.63, "shift_with_the_hole_eV": {"r²SCAN": 1.12, "LAK": 1.27, "HSE06": 1.14}}, {"line": "Zn 2p of atom 60", "is": "the most changed metal within 4 Å", "neighbours": "O at 1.96, 1.96, 2.00, 2.14 and 2.34 Å; nearest metal Ga at 2.80 Å", "from_the_defect_Å": 3.02, "in_the_perfect_film": "O at 1.93, 1.94, 1.94 and 2.11 Å; nearest metal Zn at 2.73 Å", "moved_from_there_Å": 0.26, "initial-state_shift_in_r²SCAN_eV": -0.15, "of_which_the_change_from_the_perfect_film_eV": -0.38, "shift_with_the_hole_eV": {"r²SCAN": -0.18, "LAK": -0.18, "HSE06": -0.21}}], "other_atoms_within_4_Å": {"columns": "the atom (and its neighbours), its distance from the defect in Å, its initial-state shift in r²SCAN, and the change in that from the perfect film, in eV", "rows": ["O 164 (Ga2Zn) 2.18 0.21 -0.18", "O 96 (GaZn2) 2.43 -0.08 0.21", "Zn 57 (4 O) 2.44 0.09 0.04", "In 19 (6 O, was 5 O) 2.69 0.34 0.15", "Zn 53 (4 O) 2.90 -0.01 0.26", "O 140 (GaZn2) 2.90 -0.42 0.01", "Ga 31 (4 O) 2.98 0.55 0.36", "Ga 29 (5 O) 3.07 -0.04 -0.30", "O 161 (In2GaZn) 3.17 -0.14 0.03", "O 105 (In2GaZn, was InGaZn) 3.27 0.43 0.28", "O 155 (GaZn3) 3.32 0.23 -0.03", "O 149 (InZn3) 3.48 -0.03 0.08", "O 131 (InGaZn) 3.48 -0.08 -0.04", "Ga 34 (4 O) 3.55 -0.10 0.06", "Ga 33 (4 O) 3.55 -0.08 -0.05", "Zn 51 (4 O) 3.59 -0.10 -0.03", "O 72 (In3Ga) 3.59 0.70 0.28", "O 84 (Ga2Zn2) 3.62 0.64 -0.08", "O 165 (In2Ga) 3.71 -0.10 -0.16", "In 21 (6 O) 3.91 -0.49 0.01", "O 98 (In2Ga) 3.97 0.10 0.05"]}, "initial-state_shifts_in_r²SCAN_of_the_cell's_95_O_other_than_a_hydroxyl's": {"mean_change_from_the_perfect_film_of_the_12_within_4_Å_eV": 0.04, "greatest_eV": {"here": 1.07, "at_the_same_sites_in_the_perfect_film": 0.87}, "number_over_+0.8_eV": {"here": 1, "at_the_same_sites_in_the_perfect_film": 1}}, "rough_addition_to_the_shifts_beside_the_defect_if_it_were_alone,_with_no_background_or_free_carriers,_as_a_point_charge_in_the_film's_calculated_static_permittivity_eV": 0.2, "mean_seconds_for_one_hole_on_16_vCPUs,_with_the_last_two_starting_from_r²SCAN's_orbitals": {"the start in PBEsol": 233, "r²SCAN": 394, "LAK": 420, "HSE06": 2416}, "run_times": ["r²SCAN ground state, with core levels and field gradients, in VASP, 2 runs (168 to 169 atoms): 471 to 571 s each on 16 vCPUs (Intel Xeon).", "single points with a core hole in r²SCAN, then LAK, then HSE06, in VASP, 2 runs (169 atoms): 3,405 to 3,525 s each on 16 vCPUs (AMD EPYC, Intel Xeon).", "LAK ground state, with core levels and field gradients, in VASP (169 atoms): 701 s on 16 vCPUs (AMD EPYC).", "HSE06 ground state, with core levels and field gradients, in VASP (169 atoms): 3,287 s on 16 vCPUs (AMD EPYC)."]}